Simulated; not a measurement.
{"formula": "K4Ru2OF10", "space_group": "I4/mmm", "property": "spin–orbit splittings at the band edges", "method": {"name": "r²SCAN with spin–orbit coupling", "program": "dft", "known_error": "In our tests on 11 semiconductors with no atom heavier than tellurium, r²SCAN's split-off energies were typically 5% under the measured ones (in Carrier and Wei, arXiv:cond-mat/0403409), while its gaps are usually too narrow, and its spin splittings have had only one test against measurement (Sakano et al., arXiv:1205.3005)."}, "notes": ["The bands, and so the gap, were made self-consistent with spin–orbit coupling, with no atom moved.", "The crystal has an inversion, which with time reversal keeps every level twofold, so no band's spins are split.", "Coordinates of k are in the reciprocal axes of the conventional cell."], "values": {"r²SCAN_gap_without_the_coupling_eV": 0.81, "r²SCAN_gap_with_the_coupling_eV": 0.77, "valence_top_at": "zone-boundary point k = (0.5, 0.5, 0)", "conduction_bottom_at": "zone-boundary point k = (0.5, 0.5, 0)", "valence_spin_splitting_meV": 0, "valence_spin_splitting_coefficient_α_eV_Å": 0, "conduction_spin_splitting_meV": 0, "conduction_spin_splitting_coefficient_α_eV_Å": 0}, "structure": {"cell": {"a": 6.034, "c": 15.235}, "sites": [["K", "4c", 0, 0.5, 0], ["K", "4d", 0, 0.5, 0.25], ["Ru", "4e", 0, 0, 0.1156], ["O", "2a", 0, 0, 0], ["F", "4e", 0, 0, 0.24], ["F", "16m", 0.2309, 0.2309, 0.1205]], "relaxed_in": "r²SCAN", "starting_structure": "a guess, made by putting other elements into another crystal's structure, and relaxing or resizing it with learned potentials"}, "ground_state": {"method": "r²SCAN", "program": "dft", "energy_above_hull_meV_per_atom": 21, "magnetic_order": "none"}, "notes_on_the_results": {"notes": ["Without the coupling, neither edge is a threefold level that lies clear of the other bands, so no split-off energy is given.", "The remaining notes are on the crystal's structure and ground state.", "At its size, the gap in r²SCAN is typically 20 to 40% too narrow, by our tests, and can be under half the real one."]}, "run_times": {"this_property": ["r²SCAN+SOC single point with band energies (17 atoms, 75 k-points, with a search for the band edges over many further k-points): 11 s on 16 vCPUs (AMD EPYC)."]}}